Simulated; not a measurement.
{"formula": "CdSc2S4", "space_group": "Fd-3m", "property": "refractive index and optical absorption", "method": {"name": "r²SCAN by independent particles, moved to HSE06's gap, without excitons, local fields, phonons or spin–orbit coupling", "program": "dft", "known_error": "In our tests on 54 crystals with direct gaps over 1.2 eV, it missed the refractive index measured below the gap by 3% on average, while Abbe numbers were about a quarter too high, and absorption near the edge was often only half the measured."}, "notes": ["The onsets share the error of HSE06's gap. In our tests on 150 semiconductors to which it gave 1 to 4 eV, HSE06 missed the measured gap by 0.3 eV on average, and was up to about 1 eV too narrow in ionic ones.", "The remaining notes are on the crystal's structure and ground state.", "The gap in r²SCAN is typically 20 to 30% too narrow, by our tests."], "caution": "Some of these results are doubtful; see the notes after them.", "values": {"refractive_index_at_long_wavelengths": 2.48, "electronic_permittivity": 6.17, "refractive_index_at_589_nm": 2.69, "abbe_number": null, "onset_of_direct_absorption_at_1_per_μm_eV": 2.16, "onset_above_band_gap_eV": 0.19, "onset_of_direct_absorption_at_10_per_μm_eV": 3.55, "direct_absorption_at_589_nm_per_μm": 0.88, "efficiency_of_an_ideal_solar_cell_0.5_μm_thick_by_direct_absorption_percent": 15.7}, "structure": {"origin_choice": 2, "cell": {"a": 10.774}, "sites": [["Cd", "8a", 0.125, 0.125, 0.125], ["Sc", "16d", 0.5, 0.5, 0.5], ["S", "32e", 0.2603, 0.2603, 0.2603]], "relaxed_in": "r²SCAN", "starting_structure": "a calculated one from the Materials Project"}, "ground_state": {"method": "r²SCAN", "program": "dft", "energy_above_hull_meV_per_atom": 0, "magnetic_order": "none"}, "notes_on_the_results": {"notes": ["Every transition is moved up by 0.62 eV, which makes the least direct gap 1.97 eV, as in HSE06. That is also its band gap.", "The transition across r²SCAN's least direct gap, at Γ, is allowed: its Kane energy 2|p|²/m is 1.08 eV, as a mean over polarisations. That is summed over the 3 transitions within about 0.03 eV of the lowest.", "Up to 9 eV, the mean ε₂, smoothed, has peaks of 11 at 3.9 eV and 9.5 at 6.3 eV.", "Light of 589 nm lies above the direct gap, so the index there is the real part of a complex one, which we haven't tested and which can change fast with the wavelength. The index rises by 0.1318 from 656 to 486 nm, for an Abbe number of 12.9, which doesn't count, since the crystal absorbs at or near those wavelengths.", "Sunlight (AM1.5G) offers 15.2 mA/cm² above the band gap of 1.97 eV, of which a film 500 nm thick on a mirror, with no reflection at its front, absorbs 10.2. With only the radiative loss of a perfect absorber with that gap, a film's efficiency would be 15.7%."]}, "run_times": {"this_property": ["HSE06 single point (14 atoms, 4×4×4 k-mesh): 18 s on 16 vCPUs (AMD EPYC).", "r²SCAN single point with independent-particle optics, 2 runs (14 atoms, 4×4×4 k-mesh): 11 s (1 k-point for the optics, 41 empty bands) and 2.1 min (79 empty bands) on 4 vCPUs (AMD EPYC).", "Together these used 14 vCPU-minutes."]}}